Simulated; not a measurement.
{"formula": "TiNbSnC", "space_group": "P-3m1", "property": "optical response and colour of a metal", "method": {"name": "r²SCAN", "program": "dft", "known_error": "In our tests on 21 metals, its reflectance near 633 nm missed the measured one by 4 percentage points in the median, but by 19 to 28 in copper, TiN and AuAl₂, and in an earlier test by 38 in VN."}, "notes": ["The spectrum is that of independent particles, without local fields or spin–orbit coupling. The free electrons' damping isn't calculated, but taken as 0.1 eV. The transitions between bands are smeared by 0.1 eV, and their lifetimes, which would smooth peaks and dips, are left out.", "A reflectance is a flat surface's at normal incidence, and the colour is that of its mirror reflection in daylight. They and ε are means over polarisations. The film is free-standing and has that mean ε, and the sunlight is AM1.5G. The sphere is far smaller than the wavelength, and a value for a range is a mean over photon energy.", "The lowest plasmon is taken as the first energy at which ε₁ rises through zero with an ε₂ under 2, or under 5 if that zero is sharp. The strongest peak of energy loss can lie far higher. Over 8 eV ε₁ often grazes zero, so the plasmon can be many eV wide, and another zero could have counted. Its energy hasn't been tested against measurement."], "structure": {"cell": {"a": 3.21, "c": 13.802}, "sites": [["Ti", "2d", "1/3", "2/3", 0.0796], ["Nb", "2d", "1/3", "2/3", 0.4153], ["Sn", "2d", "1/3", "2/3", 0.7539], ["C", "1a", 0, 0, 0], ["C", "1b", 0, 0, 0.5]], "relaxed_in": "r²SCAN", "starting_structure": "a calculated one from the Open Quantum Materials Database"}, "values": {"unscreened_plasma_energy_of_free_electrons_eV": 4.65, "least_unscreened_plasma_energy_over_polarisations_eV": 2.42, "polarisation_of_plasmon_and_onset": "across c", "lowest_plasmon_eV": 16.95, "interband_onset_eV": null, "reflectance_percent": {"450 nm": 45, "550 nm": 44, "633 nm": 47, "650 nm": 48}, "permittivity_at_633_nm": {"ε1": 1.0, "ε2": 14}, "interband_ε2": {"0.5 eV": 54, "0.75 eV": 48, "1 eV": 38, "1.25 eV": 24, "1.5 eV": 21, "2 eV": 14, "3 eV": 16, "5 eV": 13}, "colour_CIELAB": {"L*": 73, "a*": 1, "b*": 0, "C*": 1}, "sunlight_absorbed_by_an_opaque_piece_percent": 44, "daylight_through_a_10_nm_film_percent": 30, "width_of_hyperbolic_range_eV": 0.0, "absorption_of_a_small_sphere_in_water_um2_per_um3": {"400 to 700 nm": 14, "700 to 1350 nm": 5.9}, "mean_interband_ε2_from_800_to_2500_nm": 36}, "ground_state": {"method": "r²SCAN", "program": "dft", "energy_above_hull_meV_per_atom": 6, "magnetic_order": "none"}, "notes_on_the_results": {"notes": ["The free electrons' plasma energy is 4.65 eV (5.4 across c and 2.4 along c). The plasmon is given for light polarised across c, where the crystal conducts best. That polarisation's ε₁ first rises through zero at 1.87 eV, but with an ε₂ of 14 that is too damped to count as a plasmon. The lowest zero that is sharp, or has little loss, is the plasmon at 16.95 eV.", "For light polarised across c, the ε₂ of the transitions between bands is already over 1 at 0.3 eV, the lowest energy that is looked at, so no onset is given. A clear window, in which it stays under 1 just above the plasmon, is looked for only where the plasmon lies under 5 eV.", "At 633 nm, by axis, ε is 1.9 + 13i across c and −0.71 + 16i along c. Depending on the polarisation, it reflects 45% across c and 51% along c, a contrast of 6 points.", "The absorption of a small sphere of it in water has no strong, clear peak between 0.5 and 5 eV, but rises to 37 μm² per μm³ by 5 eV. The sphere's plasmon needs ε₁ near −3.5 and a small ε₂.", "From 4.30 eV to 5.28 eV, ε₁ is negative for one polarisation and positive for another, and that is the widest of several such stretches. But to count as hyperbolic it has to be larger in size than ε₂ in both, and no such range is 0.05 eV wide. Within that stretch it comes nearest at 4.72 eV, where ε is −2.7 + 13i across c and 3.5 + 12i along c."]}, "run_times": {"this_property": ["r²SCAN single point with independent-particle optics (8 atoms, 784 k-points, 103 bands, k·p interpolation between the k-points): 2.2 min on 4 vCPUs (Intel Xeon)."]}}